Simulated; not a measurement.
{"formula": "CsUF5", "space_group": "Imma", "property": "effective masses", "method": {"name": "r²SCAN+U without spin–orbit coupling or phonons, as the bare bands' conductivity masses, averaged over each edge's carriers at 300 K", "program": "The DFT code and BoltzTraP2 26.3.1"}, "notes": ["A carrier's mass is the harmonic mean over directions.", "The distance to the next band is the least at one k-point, among the states within 0.1 eV of the edge.", "The masses are averaged over magnetic domains.", "The moments are held in their order, which a real crystal may have lost at 300 K. Another order, even of nearly the same energy, can halve or double a heavy mass.", "Values are capped at 50 mₑ. A heavier mass is only rough, and the interpolation's noise can make it far too light.", "These masses can depend strongly on the U, and with the same U two codes differed by a quarter in one of our tests. Real carriers in such a crystal may hop as small polarons, which are left out.", "In reality an actinide's 5f bands are much changed by spin–orbit coupling and by correlation, which are left out, so the figures for any edge that is made of them are only a rough guide.", "Coordinates of k are in the reciprocal axes of the conventional cell.", "The remaining notes are on the crystal's structure and ground state.", "The ground state's moments on uranium are the spins alone, without the orbital moments that spin–orbit coupling brings. The real moments on uranium, and their order, may be quite different, or they may vanish.", "In our tests on UO₂, CeO₂ and CeF₃, the gap in r²SCAN+U was about 1 to 3 eV too narrow (against the measured gaps in Chen and Kaltsoyannis, J. Phys. Chem. C 126, 11426, 2022; Lukens et al., Chemical Science, 2023; and Itoh et al., Journal of Luminescence, 2009).", "With spin–orbit coupling a gap in r²SCAN+U is usually too narrow, so it needn't be nearer the real one than the gap without.", "r²SCAN+U can choose the wrong magnetic order, or give one to a crystal that really has none."], "caution": "Some of these results are doubtful; see the notes after them.", "values": {"electron_mass_mₑ": "over 50", "electron_masses_by_direction_mₑ": {"along c": "over 50", "along a": "over 50", "along b": "over 50"}, "electron_density_of_states_mass_mₑ": 37, "effective_density_of_conduction_states_at_300_K_per_cm3": 5.6e+21, "conduction_bottom_at": "zone-boundary point k = (0.5, 0, 0.5)", "distance_to_the_next_conduction_band_of_its_spin_eV": 0.22, "hole_mass_mₑ": "over 50", "hole_masses_by_direction_mₑ": {"along b": "over 50", "along c": "over 50", "along a": "over 50"}, "hole_density_of_states_mass_mₑ": 35, "effective_density_of_valence_states_at_300_K_per_cm3": 5.2e+21, "valence_top_at": "Γ", "distance_to_the_next_valence_band_of_its_spin_eV": 0.21}, "structure": {"cell": {"a": 8.717, "b": 8.893, "c": 8.613}, "sites": [["Cs", "4e", 0, 0.25, 0.4752], ["U", "4a", 0, 0, 0], ["F", "4e", 0, 0.25, 0.0757], ["F", "8f", 0.2454, 0, 0], ["F", "8h", 0, 0.0517, 0.7586]], "relaxed_in": "r²SCAN+U (U = 1 eV on uranium)", "starting_structure": "a calculated one from the Alexandria database"}, "ground_state": {"method": "r²SCAN+U", "program": "dft", "energy_above_hull_meV_per_atom": 90, "magnetic_order": "antiferromagnetic", "kind_of_order_is_decided_in_this_method": false}, "notes_on_the_results": {"notes": ["The conduction band comes within 0.02 eV of its bottom at Γ too.", "Electrons, whose edge lies at the zone-boundary point k = (0.5, 0, 0.5): 7700 mₑ along c, 10000 along a and 19000 along b, with a harmonic mean of 11000. Their band comes within 0.02 eV of that edge at Γ, where the gap counts as direct. Their density-of-states mass, with all bands and valleys, is 36.7 mₑ. At the edge's own wavevector, the next band of its spin lies 0.24 eV higher. Among the states within 0.1 eV of the edge, that vertical distance falls to about 0.22 eV.", "Holes, whose edge lies at Γ: 1200 mₑ along b, 16000 along c and 18000 along a, with a harmonic mean of 3200. Their density-of-states mass, with all bands and valleys, is 34.8 mₑ. At the edge's own wavevector, the next band of its spin lies 0.21 eV lower. Among the states within 0.1 eV of the edge, that vertical distance is no smaller.", "HSE06 puts the valence top at zone-boundary point k = (0.5, 0, 0.5), so the holes' masses may differ from these.", "The remaining notes are on the crystal's structure and ground state.", "The crystal lies 90 meV per atom above another structure of this formula, one built by analogy with a form of CsTbF₅, in space group Cmce.", "The magnetic order is undecided, since the lowest states are too close to rank with confidence.", "An order of the f orbitals strains the crystal by up to 0.2% and shifts atoms by up to 0.03 Å, which is averaged out in the structure that is given."], "on_the_method": {"known_error": "We have no test on magnets or on bands as narrow as its electrons' and holes', whose masses depend strongly on the functional and the U, and whose real carriers often hop as small polarons."}}, "run_times": {"this_property": ["r²SCAN+U single point with band energies, 4 runs (14 atoms, 108 k-points, spin-polarised): from 53 s (bands at 40 k-points) to 2.3 min (bands at 320 k-points) on 16 vCPUs, summing to 5.9 min.", "BoltzTraP2, band interpolation and Boltzmann transport (14 atoms, 10 bands, 92 irreducible k-points): 9 s on 4 vCPUs (Intel Xeon).", "Together these used 95 vCPU-minutes."]}}